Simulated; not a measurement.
{"formula": "Sc2ZrN2", "space_group": "R-3m", "property": "Bader charges", "method": {"name": "r²SCAN, with Bader's analysis of an all-electron density by linearised augmented plane waves (LAPW), on the structure that was relaxed by PAW", "program": "The DFT code, after a first analysis in the DFT code", "known_error": "LAPW is used since a first analysis by PAW showed a very flat density between the atoms. There a small change of the density can create, remove or multiply the electrons outside the atoms, and the DFT code warns that even a small error or strain can change an atom's charge by over 1 e. We give no figure for LAPW's own error, and these values are for one functional, one volume and one k-mesh, and for its default basis. A larger basis can still change or remove a faint maximum."}, "notes": ["A Bader charge is not an oxidation state: in a salt it's usually smaller, and in an alloy it also counts how the atoms share the space.", "Our own script averages the atoms' charges, and gives any maximum of the density on a bond between two like atoms of a non-metal or metalloid to those atoms.", "Electrons between the atoms, as in an electride, count as an atom's unless the density has a maximum there."], "caution": "The crystal's structure or ground state is in some doubt; see the notes after the results.", "values": {"mean_charges_e": {"Sc": 1.14, "Zr": 1.93, "N": -2.02}, "mean_basin_volumes_Å3": {"Sc": 15.6, "Zr": 11.7, "N": 13.8}, "electrons_outside_the_atoms_per_formula_unit": 0.18}, "structure": {"cell": {"a": 3.234, "c": 23.942}, "sites": [["Sc", "6c", 0, 0, 0.2282], ["Zr", "3a", 0, 0, 0], ["N", "6c", 0, 0, 0.3898]], "relaxed_in": "r²SCAN", "starting_structure": "a calculated one from the Alexandria database"}, "ground_state": {"method": "r²SCAN", "program": "dft", "energy_above_hull_meV_per_atom": 65, "magnetic_order": "antiferromagnetic"}, "notes_on_the_results": {"notes": ["The density has maxima away from the nuclei, whose 0.18 electrons per formula unit belong to no atom.", "Those maxima are faint: on the way to a nearby nucleus the density falls by at most 0.5%. The charges of a formula unit's atoms add up to the electrons outside the atoms, and so depend on them too.", "No other run in this record confirms LAPW's figures.", "The LAPW run was spin-polarised, and its cell of 5 atoms ended with an absolute magnetisation of 1.04 μB, for the first analysis's 1.03. Its warning lost_moment compares with the moments that it began with.", "The basins leave out 2% of the cell, where the density is under 0.001 electrons per bohr³ or belongs to no atom.", "The remaining notes are on the crystal's structure and ground state.", "Only some starts reach its moments, and DFT often gives such a metal moments that the real one lacks, so this one's may not be real."]}, "run_times": {"this_property": ["r²SCAN single point with Bader charges (5 atoms, 1,350 k-points, spin-polarised): 87 s on 4 vCPUs (AMD EPYC).", "r²SCAN all-electron LAPW single point with Bader charges (5 atoms, 1,350 k-points, spin-polarised): 9.8 min on 4 vCPUs (Intel Xeon).", "Together these used 45 vCPU-minutes."]}}